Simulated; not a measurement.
{"material": "Ni₃Al₄ with Pd on 2 of 24 Ni sites and Zn on 13 of 32 Al sites", "family": "alloyed compounds of solder joints and wire bonds", "design": {"compound": "Ni3Al4", "pad_additive": "Pd", "pad_percent": 10, "solder_additive": "Zn", "solder_percent": 40}, "formula": "Ni22Pd2Al19Zn13", "started_from": "a structure of the plain compound from a list of calculated crystals, which a learned potential may have relaxed", "space_group_of_that_start": "Ia-3d", "method": "r²SCAN, at 0 K, with the cell and atoms relaxed and without spin–orbit coupling", "check_against_measurements": {"summary": "For plain compounds the change of volume passed its check against diffraction, where differences between two missed by 1.6 percentage points (root mean square, 106 crystals), or 2.1 for those of Fe and Co (19). So did an additive's effect on it in alloys without Fe or Co, missing by 0.8 in 10 series. The heat was compared with calorimetry on 52 crystals, and on 11 additions, whose effects it missed by 3.7 kJ for each mole of atoms, against a bar of 2.5, and the energy above rivals is unchecked.", "properties": {"change of volume": {"bar": "missed, with an error in an additive's effect of 1.01 percentage points in alloys with Fe or Co, the only ones that missed, against a bar of 1 and 1.7 for predicting no change", "least_change_taken_as_resolved": "2.2 percentage points"}, "heat of reaction": {"bar": "missed, with an error in a change of 11 kJ for each mole of atoms, against a bar of 8 and 27 for predicting no change", "least_change_taken_as_resolved": "11.1 kJ/mol of atoms"}}}, "warnings": "The compound is in the lowest of the ordered structures that were tried, which isn't always the one that is known, and it may form only when hot or under pressure. Most measured compounds of Cu, Ni, Fe and Co give out more heat than is calculated, so a positive heat needn't mean that one doesn't form. The rivals are the elements and a list of binary compounds, calculated in the same way, with no solid solutions or ternary compounds. Phonons aren't tested.", "volume_change_on_forming_from_the_solid_elements_percent": -2.68, "heat_of_formation_kJ_per_mole_of_atoms": -47.94, "energy_above_its_rivals_kJ_per_mole_of_atoms": 4.9, "rivals_lowest_mixture_by_shares_of_the_atoms": {"Ni2Zn11": 0.206, "NiAl": 0.679, "NiZn": 0.044, "PdZn": 0.071}, "largest_move_of_an_atom_on_relaxing_angstrom": 0.16, "largest_strain_of_the_cells_shape_percent": 0.1, "passes_the_test_of_stability": true, "test_of_stability": "On relaxing, no atom moves by over 0.6 Å and the cell's shape strains by at most 12%. The crystal also lies at most 5 kJ for each mole of atoms above its rivals, or, if the compound without additives already lies above its own rivals, at most 5 kJ more than that.", "volume_cubic_angstrom_per_atom": 13.054, "density_g_per_cm3": 6.512, "structure_before_relaxing": {"cell_angstrom": [[9.8227, 0.0, 0.0], [-3.2742, 9.2609, 0.0], [-3.2742, -4.6304, 8.0202]], "symbols": ["Al", "Al", "Al", "Zn", "Al", "Zn", "Al", "Zn", "Al", "Al", "Al", "Al", "Zn", "Al", "Al", "Zn", "Zn", "Al", "Al", "Zn", "Zn", "Al", "Zn", "Al", "Al", "Al", "Zn", "Zn", "Zn", "Al", "Zn", "Al", "Ni", "Ni", "Ni", "Ni", "Ni", "Ni", "Ni", "Pd", "Ni", "Ni", "Ni", "Ni", "Ni", "Ni", "Ni", "Ni", "Ni", "Ni", "Ni", "Ni", "Ni", "Ni", "Ni", "Pd"], "fractional_positions": [[0.0, 0.0, 0.0], [0.0, 0.0, 0.5], [0.5, 0.0, 0.0], [0.0, 0.5, 0.0], [0.5, 0.0, 0.5], [0.5, 0.5, 0.0], [0.0, 0.5, 0.5], [0.5, 0.5, 0.5], [0.00859, 0.25, 0.25859], [0.00859, 0.25859, 0.75], [0.49141, 0.24141, 0.25], [0.25, 0.49141, 0.24141], [0.75, 0.00859, 0.25859], [0.25859, 0.75, 0.00859], [0.75, 0.24141, 0.49141], [0.24141, 0.49141, 0.75], [0.25, 0.25859, 0.00859], [0.25859, 0.00859, 0.25], [0.49141, 0.75, 0.24141], [0.24141, 0.25, 0.49141], [0.99141, 0.75, 0.74141], [0.99141, 0.74141, 0.25], [0.50859, 0.75859, 0.75], [0.75, 0.50859, 0.75859], [0.25, 0.99141, 0.74141], [0.74141, 0.25, 0.99141], [0.25, 0.75859, 0.50859], [0.75859, 0.50859, 0.25], [0.75, 0.74141, 0.99141], [0.74141, 0.99141, 0.75], [0.50859, 0.25, 0.75859], [0.75859, 0.75, 0.50859], [0.75628, 0.25, 0.74372], [0.49372, 0.74372, 0.48743], [0.00628, 0.49372, 0.25], [0.25, 0.00628, 0.49372], [0.01257, 0.75628, 0.00628], [0.00628, 0.01257, 0.75628], [0.74372, 0.48743, 0.49372], [0.48743, 0.49372, 0.74372], [0.75628, 0.00628, 0.01257], [0.74372, 0.75628, 0.25], [0.25, 0.74372, 0.75628], [0.49372, 0.25, 0.00628], [0.24372, 0.75, 0.25628], [0.50628, 0.25628, 0.51257], [0.99372, 0.50628, 0.75], [0.75, 0.99372, 0.50628], [0.98743, 0.24372, 0.99372], [0.99372, 0.98744, 0.24372], [0.25628, 0.51257, 0.50628], [0.51257, 0.50628, 0.25628], [0.24372, 0.99372, 0.98743], [0.25628, 0.24372, 0.75], [0.75, 0.25628, 0.24372], [0.50628, 0.75, 0.99372]]}, "structure_after_relaxing": {"cell_angstrom": [[9.8299, -0.0074, -0.0005], [-3.2836, 9.2629, -0.0078], [-3.2736, -4.6346, 8.0349]], "symbols": ["Al", "Al", "Al", "Zn", "Al", "Zn", "Al", "Zn", "Al", "Al", "Al", "Al", "Zn", "Al", "Al", "Zn", "Zn", "Al", "Al", "Zn", "Zn", "Al", "Zn", "Al", "Al", "Al", "Zn", "Zn", "Zn", "Al", "Zn", "Al", "Ni", "Ni", "Ni", "Ni", "Ni", "Ni", "Ni", "Pd", "Ni", "Ni", "Ni", "Ni", "Ni", "Ni", "Ni", "Ni", "Ni", "Ni", "Ni", "Ni", "Ni", "Ni", "Ni", "Pd"], "fractional_positions": [[0.00149, -0.00028, -0.00083], [5e-05, 0.00483, 0.49908], [0.50219, 0.00309, -3e-05], [-0.00077, 0.49993, -0.00014], [0.4984, -0.00053, 0.50359], [0.50258, 0.49239, 0.00468], [0.00014, 0.50871, 0.5004], [0.49573, 0.49737, 0.4927], [0.008, 0.25082, 0.26152], [0.01365, 0.26349, 0.75768], [0.48949, 0.24343, 0.24994], [0.25116, 0.49007, 0.24011], [0.75952, 0.02046, 0.2692], [0.25105, 0.74387, 0.00615], [0.75015, 0.23989, 0.49007], [0.22359, 0.47706, 0.7343], [0.2517, 0.26238, 0.01238], [0.25886, 0.00791, 0.25127], [0.49602, 0.75329, 0.24748], [0.23217, 0.24601, 0.4799], [0.98624, 0.75049, 0.73904], [0.99222, 0.74005, 0.25049], [0.50797, 0.76626, 0.74358], [0.75258, 0.50748, 0.75795], [0.24695, 0.98749, 0.73971], [0.74324, 0.25516, 0.99351], [0.25111, 0.76464, 0.51359], [0.76215, 0.51373, 0.24924], [0.75743, 0.74068, 0.99079], [0.74136, 0.99043, 0.75178], [0.50933, 0.23973, 0.76026], [0.76136, 0.74929, 0.50919], [0.75826, 0.24684, 0.74117], [0.49537, 0.74559, 0.48366], [0.00807, 0.49129, 0.24874], [0.24687, 0.00709, 0.4907], [0.01771, 0.75924, 0.00988], [0.00614, 0.01586, 0.75684], [0.74164, 0.48241, 0.49193], [0.48661, 0.48832, 0.74047], [0.76194, 0.01359, 0.01648], [0.7491, 0.76363, 0.25706], [0.24742, 0.7434, 0.75886], [0.49029, 0.24205, 0.0069], [0.24576, 0.75015, 0.25885], [0.50815, 0.25072, 0.51004], [0.98898, 0.50582, 0.74679], [0.75222, 0.99537, 0.51321], [0.98463, 0.24136, 0.9941], [0.99285, 0.98322, 0.23924], [0.25156, 0.51579, 0.50045], [0.51804, 0.51029, 0.26058], [0.24378, 0.99045, 0.98778], [0.25227, 0.23474, 0.74632], [0.75059, 0.26156, 0.24431], [0.50464, 0.75162, 0.99705]]}, "additives_sites": "One ordered arrangement, the lowest that the learned potential PET-MAD found on relaxing candidates. It also gave the starting volume.", "run_times": ["search of arrangements with the learned potential PET-MAD (56 atoms): 616 s on 16 vCPUs (Intel Xeon).", "r²SCAN relaxation of the cell, 2 runs (56 atoms): 1,262 to 3,644 s each on 60 vCPUs (AMD EPYC).", "r²SCAN bands in the DFT code (56 atoms): 231 s on 60 vCPUs (AMD EPYC)."]}